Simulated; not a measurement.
{"formula": "RuSi", "space_group": "Pnma", "property": "band gap", "method": {"name": "HSE06, without phonons or spin–orbit coupling", "program": "dft", "known_error": "In our tests HSE06 closed several narrow gaps, of up to 0.3 eV, and an optical one of 0.75 eV. A zero can also be false where the real crystal has a lower symmetry."}, "structure": {"cell": {"a": 5.733, "b": 2.963, "c": 6.323}, "sites": [["Ru", "4c", 0.0114, 0.25, 0.1963], ["Si", "4c", 0.1822, 0.25, 0.5533]], "relaxed_in": "r²SCAN", "starting_structure": "a calculated one from the Alexandria database"}, "values": {"band_gap_eV": 0.0}, "measured": ["Measured on RuSi (P213): band gap 0.31 eV (activated resistivity).", "Measured on RuSi (P213): band gap 0.26 eV (electrical transport)."], "ground_state": {"method": "r²SCAN", "program": "dft", "energy_above_hull_meV_per_atom": 83, "band_gap_eV": 0.0, "magnetic_order": "none"}, "notes_on_the_results": {"notes": ["The remaining notes are on the crystal's structure and ground state.", "The crystal lies 83 meV per atom above another structure of this formula, one from the Materials Project in space group P2_13."]}, "run_times": {"this_property": ["HSE06 single point with band energies (8 atoms, 225 k-points, bands at 11 k-points): 2.4 min on 16 vCPUs (AMD EPYC)."]}}